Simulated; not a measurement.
{"formula": "MnNi15Ge4", "space_group": "P4/mmm", "property": "Bader charges", "method": {"name": "r²SCAN, with Bader's analysis of the density", "program": "our DFT code", "known_error": "In our tests on over 100 crystals, our DFT code's and VASP's mean charges of an element differed by 0.01 e in the median, and by about 0.3 e at most, in perchlorates, where our DFT code's match a calculation with all the electrons."}, "notes": ["Sites are numbered by element in the order of the structure's list, and are given only where an element's atoms differ by 0.05 e or more.", "A Bader charge is not an oxidation state: in a salt it's usually smaller, and in an alloy it also counts how the atoms share the space.", "Our own script averages the atoms' charges, and gives any maximum of the density on a bond between two like atoms of a non-metal or metalloid to those atoms.", "Electrons between the atoms, as in an electride, count as an atom's unless the density has a maximum there.", "The remaining notes are on the crystal's structure and ground state.", "r²SCAN can give a metal moments that are too large, or that the real one lacks, and can choose the wrong order."], "caution": "The crystal's structure or ground state is in some doubt; see the notes after the results.", "values": {"mean_charges_e": {"Mn": 0.7, "Ni": -0.1, "Ge": 0.21}, "charges_of_unlike_sites_e": {"Ni1": -0.2, "Ni2": -0.08, "Ni3": -0.07, "Ni4": -0.07, "Ni5": -0.15, "Ni6": -0.07}, "mean_basin_volumes_Å3": {"Mn": 10.0, "Ni": 10.8, "Ge": 12.4}}, "structure": {"cell": {"a": 3.54, "c": 17.682}, "sites": [["Mn", "1a", 0, 0, 0], ["Ni", "1c", 0.5, 0.5, 0], ["Ni", "2e", 0, 0.5, 0.5], ["Ni", "2h", 0.5, 0.5, 0.2017], ["Ni", "2h", 0.5, 0.5, 0.4004], ["Ni", "4i", 0, 0.5, 0.1008], ["Ni", "4i", 0, 0.5, 0.3003], ["Ge", "2g", 0, 0, 0.1994], ["Ge", "2g", 0, 0, 0.4003]], "relaxed_in": "r²SCAN", "starting_structure": "a calculated one from the Alexandria database"}, "ground_state": {"method": "r²SCAN", "program": "our DFT code", "energy_above_hull_meV_per_atom": 9, "magnetic_order": "ferromagnetic", "kind_of_order_is_decided_in_this_method": false}, "notes_on_the_results": {"notes": ["The remaining notes are on the crystal's structure and ground state.", "The magnetic order is undecided, since the lowest states are too close to rank with confidence."]}, "run_times": {"this_property": ["Our DFT code, r²SCAN single point with Bader charges (20 atoms, 968 k-points, spin-polarised): 5.6 min on 16 vCPUs (Intel Xeon)."]}}